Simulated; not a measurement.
{"material": "amorphous SiO₂/largely crystalline HfO₂ with an oxide layer of 75% Zr and 25% La", "family": "dipole layers between amorphous silica and largely crystalline hafnia", "design": {"dopant": "La", "codopant": "Zr", "share": 75}, "added_cations_1e14_per_cm2": {"La": 1.81, "Zr": 5.44}, "method": "Learned potentials made this structure. NEP89 quenched the two films, and PET-MAD relaxed them, and then, with every mass set to 25 u, melted the middle of the stack at 5000 K, held it at 3200 K for 4.5 ps, cooled it to 1400 K in 9 ps and then to 100 K, and relaxed it. r²SCAN at 500 eV (PAW, Γ point, dipole correction) then relaxed it for up to 12 steps, towards 0.12 eV/Å. Atoms tagged 0 stayed where the potentials put them, and those tagged 2 moved as one body. The undoped stacks' and crystalline oxides' values were calculated beforehand in the DFT code, with the same PAW files. A threshold shift is the vacuum step of a blank, which is the same stack with a layer of HfO₂, less this stack's.", "check_against_measurements": "This method missed its check: for six elements, differences between mean shifts were 0.32 V off, where 0.25 was allowed and predicting no change gives 0.44. That supports a large change's direction, and not its size. The other quantities are unchecked. No measured shift was compared for Zr.", "limits": "There is no silicon channel, gate metal or fixed charge, and the layer was put at the interface by hand. The potentials have no explicit long-range electrostatics. PET-MAD's energies favour large dipoles more than r²SCAN's do, so it probably exaggerates differences between layers. The slab's free faces can set its gap. The melt's height is fixed by an assumed volume for each oxide, which the added thickness mostly repeats.", "note": "This is one small glass. Its step scatters from glass to glass by 0.6 to 1.2 V, depending on the layer, so only the mean of many is a prediction. A state's shares are as the DFT code divides it among the atoms, and another division would give other shares.", "zero_of_the_shifts": "The blank only adds HfO₂ to HfO₂, which should shift nothing, yet its vacuum step lies 0.26 ± 0.05 V from that of the stack with no layer, for an unknown cause. So the zero of these shifts is unsure by about that much, and those from the blank were mostly more negative than the measured ones. This layer's mean shift is negative from the blank and positive from the stack with no layer, so the calculation doesn't show which way it moves a threshold.", "threshold_shift_of_all_cells_V": {"mean": -0.254, "standard_error": 0.067, "cells": 128, "mean_from_the_stack_with_no_layer": 0.01}, "r2SCAN": {"vacuum_step_hafnia_less_silica_eV": 0.275, "slab_gap_eV": 4.399, "highest_filled_state_shares": {"Si": 0.0, "O": 0.95, "Hf": 0.04, "Zr": 0.0, "La": 0.0}, "lowest_empty_state_shares": {"Si": 0.02, "O": 0.41, "Hf": 0.33, "Zr": 0.21, "La": 0.03}, "threshold_shift_V": -0.671, "largest_force_left_eV_per_angstrom": 0.119, "dopants": {"La": {"effective_coordination_number": 6.24, "oxygen_bond_angstrom": 2.467, "share_of_its_oxygens_on_Si": 0.5, "share_of_its_oxygens_on_Hf": 0.5}, "Zr": {"effective_coordination_number": 5.34, "oxygen_bond_angstrom": 2.076, "share_of_its_oxygens_on_Si": 0.46, "share_of_its_oxygens_on_Hf": 0.5}}, "Si_O_Si_bridges": 38, "oxygens_on_one_Si": 20, "O_O_bonds": 0}, "structure_from_the_learned_potentials": {"cell_angstrom": [10.5, 10.5, 30.0], "elements": "Si O O Si Si Si Si O O Si Si O Si O O O O O O Si O O Si O O O O Si O Si O Si O O O O O O Si O O O Si O Si O Si Si O Si O Si Si O O Si O O O O O O O Si O Si O O O O O O O O O O Hf O O O O O O Hf Hf O Hf Hf Hf Hf O Hf O O Hf Hf Hf O O O O O O Hf Hf O O O O O O O Hf O O Hf O O O O O Hf O Hf O O O O O O O Hf O Hf O Hf Hf O O O Hf O Hf Hf O Zr O Zr Zr O O O O O Zr O La O Zr O O Zr O O O O La", "tags": "11100111110010101000110110011010100010101011100001110010100110110111010111121121121111111211121121112122112111212211122121112212122112112111221111111111111111111111111", "positions_angstrom": [[0.682, 8.241, 13.232], [2.87, 1.671, 13.275], [3.7, 8.147, 11.509], [3.596, 3.694, 6.507], [5.059, 10.08, 8.327], [9.375, 5.137, 10.603], [5.296, 8.03, 15.588], [8.344, 10.401, 11.771], [8.355, 3.09, 12.964], [1.242, 5.509, 12.47], [6.963, 6.134, 8.094], [6.933, 4.547, 8.385], [9.501, 9.646, 10.91], [4.485, 0.013, 5.116], [4.666, 1.379, 15.128], [4.47, 0.942, 7.63], [0.364, 0.941, 13.135], [0.477, 1.61, 7.774], [4.698, 9.013, 7.179], [1.615, 8.083, 6.965], [1.236, 2.334, 11.23], [10.07, 5.822, 9.287], [4.222, 6.594, 6.46], [2.232, 4.82, 11.376], [8.754, 3.702, 10.203], [10.227, 4.294, 7.116], [6.672, 10.283, 8.493], [3.801, 9.729, 11.191], [6.774, 1.099, 13.454], [5.058, 1.201, 6.113], [4.814, 5.285, 10.284], [3.952, 9.093, 5.715], [10.072, 10.498, 9.65], [4.401, 7.62, 5.179], [2.312, 8.982, 5.756], [0.42, 6.954, 6.893], [10.093, 7.419, 14.109], [8.428, 6.353, 7.391], [4.682, 3.819, 9.572], [5.656, 6.439, 7.202], [0.06, 9.08, 11.984], [4.059, 3.789, 8.054], [1.684, 1.164, 12.271], [3.586, 2.939, 10.399], [7.468, 3.335, 9.319], [4.502, 2.638, 5.663], [7.608, 0.792, 7.594], [0.862, 3.185, 7.591], [8.03, 2.126, 8.466], [7.572, 7.404, 10.606], [1.381, 5.076, 14.027], [2.052, 3.476, 10.469], [9.959, 5.845, 7.632], [2.048, 3.235, 6.49], [8.78, 8.36, 10.244], [10.395, 0.1, 8.027], [6.715, 7.185, 9.272], [1.39, 3.783, 9.017], [3.802, 5.15, 5.858], [4.229, 9.789, 9.634], [2.373, 10.464, 11.42], [8.996, 0.065, 7.165], [6.621, 3.95, 14.75], [3.092, 1.754, 14.905], [0.916, 9.347, 7.766], [8.186, 3.56, 14.517], [6.045, 2.972, 10.041], [4.236, 5.456, 13.316], [6.688, 1.162, 6.278], [1.539, 7.086, 12.438], [2.917, 7.122, 7.374], [8.076, 5.965, 11.096], [3.513, 0.208, 20.684], [0.983, 0.735, 20.567], [9.179, 7.512, 21.101], [6.765, 0.306, 24.884], [4.745, 6.573, 11.813], [0.402, 5.822, 19.61], [8.695, 6.082, 23.244], [0.8, 1.833, 18.183], [8.211, 8.91, 18.528], [9.959, 4.042, 22.502], [4.909, 6.471, 15.691], [2.538, 1.584, 19.358], [7.012, 9.995, 19.933], [0.923, 4.86, 17.137], [4.555, 0.425, 16.982], [6.451, 6.1, 20.096], [0.096, 2.407, 21.549], [5.293, 5.883, 23.753], [8.562, 0.922, 18.013], [5.69, 2.313, 21.74], [6.596, 8.209, 20.814], [3.606, 9.474, 23.712], [3.562, 8.967, 19.577], [10.373, 6.002, 21.928], [7.632, 7.661, 22.537], [4.004, 2.73, 20.487], [9.282, 2.826, 20.038], [2.517, 7.851, 18.25], [6.678, 4.884, 24.727], [5.259, 9.618, 18.8], [0.398, 7.583, 23.008], [5.525, 9.925, 23.693], [2.233, 5.932, 18.357], [1.468, 3.336, 20.175], [7.439, 2.749, 22.794], [6.358, 6.036, 22.1], [5.458, 5.965, 18.46], [3.391, 7.906, 21.258], [2.017, 2.546, 22.628], [6.41, 1.472, 19.91], [2.77, 0.617, 22.456], [6.091, 7.953, 23.864], [8.91, 10.422, 20.474], [9.571, 7.42, 18.939], [3.36, 5.197, 19.88], [6.411, 0.338, 22.076], [4.651, 4.169, 22.73], [0.053, 9.576, 17.059], [3.539, 6.614, 24.255], [2.943, 4.15, 21.657], [3.082, 3.343, 15.131], [1.914, 9.123, 16.291], [8.574, 9.34, 23.155], [9.918, 0.874, 22.599], [2.669, 10.324, 18.244], [8.93, 2.47, 24.833], [2.415, 0.644, 15.854], [1.866, 5.708, 22.221], [4.486, 1.36, 23.28], [10.262, 0.113, 18.837], [10.304, 5.063, 11.889], [8.207, 0.998, 23.714], [3.504, 4.835, 17.259], [10.219, 9.411, 21.814], [8.332, 4.125, 23.929], [0.35, 8.838, 19.794], [9.485, 6.915, 16.99], [6.295, 4.018, 20.195], [2.489, 7.741, 23.011], [1.484, 9.672, 22.76], [7.64, 2.602, 18.714], [4.699, 3.945, 18.694], [4.983, 10.451, 12.014], [6.605, 9.706, 12.982], [8.781, 2.218, 15.26], [8.928, 1.159, 13.555], [0.035, 3.705, 18.525], [8.114, 6.051, 19.166], [6.252, 3.451, 17.557], [8.803, 3.913, 17.68], [6.498, 7.836, 11.736], [6.475, 0.305, 16.718], [3.239, 5.334, 15.206], [4.121, 9.014, 16.221], [7.159, 5.581, 16.724], [8.287, 9.86, 14.515], [0.024, 6.053, 15.504], [3.922, 2.125, 17.971], [1.978, 6.922, 15.943], [8.072, 9.747, 16.54], [1.552, 9.084, 14.307], [6.769, 8.106, 16.299], [8.97, 4.888, 15.021], [5.467, 8.458, 14.043], [5.415, 2.743, 13.161]]}, "structure_after_r2SCAN": {"cell_angstrom": [10.5, 10.5, 30.0], "elements": "Si O O Si Si Si Si O O Si Si O Si O O O O O O Si O O Si O O O O Si O Si O Si O O O O O O Si O O O Si O Si O Si Si O Si O Si Si O O Si O O O O O O O Si O Si O O O O O O O O O O Hf O O O O O O Hf Hf O Hf Hf Hf Hf O Hf O O Hf Hf Hf O O O O O O Hf Hf O O O O O O O Hf O O Hf O O O O O Hf O Hf O O O O O O O Hf O Hf O Hf Hf O O O Hf O Hf Hf O Zr O Zr Zr O O O O O Zr O La O Zr O O Zr O O O O La", "tags": "11100111110010101000110110011010100010101011100001110010100110110111010111121121121111111211121121112122112111212211122121112212122112112111221111111111111111111111111", "positions_angstrom": [[0.628, 8.296, 13.193], [2.756, 1.722, 13.227], [3.627, 8.171, 11.457], [3.596, 3.694, 6.507], [5.059, 10.08, 8.327], [9.349, 5.151, 10.592], [5.167, 8.152, 15.539], [8.284, 10.444, 11.716], [8.259, 3.211, 12.906], [1.195, 5.544, 12.461], [6.963, 6.134, 8.094], [6.933, 4.547, 8.385], [9.445, 9.674, 10.883], [4.485, 0.013, 5.116], [4.556, 1.395, 15.058], [4.47, 0.942, 7.63], [0.252, 0.973, 13.067], [0.477, 1.61, 7.774], [4.698, 9.013, 7.179], [1.615, 8.083, 6.965], [1.177, 2.354, 11.182], [10.067, 5.83, 9.284], [4.222, 6.594, 6.46], [2.198, 4.838, 11.382], [8.738, 3.713, 10.194], [10.227, 4.294, 7.116], [6.672, 10.283, 8.493], [3.725, 9.759, 11.161], [6.688, 1.211, 13.311], [5.058, 1.201, 6.113], [4.812, 5.285, 10.283], [3.952, 9.093, 5.715], [10.051, 10.514, 9.634], [4.401, 7.62, 5.179], [2.312, 8.982, 5.756], [0.42, 6.954, 6.893], [10.007, 7.502, 14.045], [8.428, 6.353, 7.391], [4.666, 3.822, 9.576], [5.656, 6.439, 7.202], [0.019, 9.113, 11.931], [4.059, 3.789, 8.054], [1.589, 1.18, 12.228], [3.568, 2.96, 10.416], [7.455, 3.332, 9.319], [4.502, 2.638, 5.663], [7.608, 0.792, 7.594], [0.862, 3.185, 7.591], [8.03, 2.126, 8.466], [7.533, 7.418, 10.603], [1.307, 5.136, 14.021], [2.029, 3.492, 10.474], [9.959, 5.845, 7.632], [2.048, 3.235, 6.49], [8.723, 8.388, 10.222], [10.395, 0.1, 8.027], [6.687, 7.186, 9.266], [1.39, 3.783, 9.017], [3.802, 5.15, 5.858], [4.201, 9.804, 9.614], [2.295, 10.49, 11.373], [8.996, 0.065, 7.165], [6.534, 4.037, 14.721], [2.996, 1.828, 14.846], [0.916, 9.347, 7.766], [8.099, 3.666, 14.461], [6.026, 2.968, 10.027], [4.196, 5.532, 13.278], [6.688, 1.162, 6.278], [1.481, 7.123, 12.409], [2.917, 7.122, 7.374], [8.052, 5.982, 11.081], [3.337, 0.328, 20.614], [0.815, 0.858, 20.498], [8.994, 7.604, 21.021], [6.582, 0.42, 24.812], [4.7, 6.625, 11.781], [0.244, 5.943, 19.52], [8.512, 6.196, 23.172], [0.631, 1.952, 18.113], [8.073, 9.037, 18.463], [9.776, 4.156, 22.431], [4.779, 6.592, 15.656], [2.367, 1.706, 19.281], [6.848, 10.122, 19.867], [0.773, 4.965, 17.076], [4.419, 0.532, 16.944], [6.288, 6.236, 20.015], [-0.076, 2.522, 21.488], [5.11, 5.996, 23.682], [8.402, 1.041, 17.966], [5.506, 2.437, 21.676], [6.427, 8.33, 20.726], [3.422, 9.588, 23.64], [3.399, 9.093, 19.516], [10.19, 6.118, 21.874], [7.448, 7.774, 22.466], [3.828, 2.846, 20.423], [9.115, 2.952, 19.969], [2.372, 7.967, 18.181], [6.494, 4.998, 24.656], [5.09, 9.746, 18.734], [0.214, 7.697, 22.936], [5.342, 10.039, 23.622], [2.075, 6.055, 18.31], [1.298, 3.447, 20.106], [7.256, 2.863, 22.722], [6.166, 6.159, 22.021], [5.277, 6.094, 18.399], [3.215, 8.019, 21.182], [1.834, 2.659, 22.557], [6.241, 1.594, 19.844], [2.586, 0.731, 22.384], [5.908, 8.067, 23.792], [8.743, 10.537, 20.41], [9.409, 7.539, 18.87], [3.19, 5.309, 19.817], [6.227, 0.452, 22.005], [4.468, 4.283, 22.659], [-0.094, 9.684, 17.002], [3.356, 6.728, 24.184], [2.759, 4.265, 21.597], [3.107, 3.428, 15.01], [1.785, 9.229, 16.26], [8.391, 9.454, 23.083], [9.735, 0.988, 22.527], [2.505, 10.434, 18.18], [8.747, 2.583, 24.761], [2.27, 0.767, 15.805], [1.683, 5.822, 22.149], [4.302, 1.474, 23.208], [10.099, 0.236, 18.779], [10.27, 5.078, 11.88], [8.024, 1.112, 23.642], [3.328, 4.927, 17.207], [10.038, 9.524, 21.758], [8.148, 4.239, 23.857], [0.189, 8.95, 19.741], [9.34, 7.04, 16.916], [6.13, 4.146, 20.124], [2.306, 7.855, 22.94], [1.301, 9.786, 22.688], [7.482, 2.728, 18.661], [4.537, 4.055, 18.645], [4.885, 10.49, 11.991], [6.523, 9.788, 12.942], [8.696, 2.317, 15.184], [8.813, 1.275, 13.469], [-0.125, 3.828, 18.46], [7.942, 6.171, 19.064], [6.094, 3.591, 17.507], [8.653, 4.005, 17.593], [6.46, 7.864, 11.729], [6.339, 0.441, 16.692], [3.141, 5.434, 15.184], [3.988, 9.126, 16.164], [7.022, 5.701, 16.657], [8.142, 9.988, 14.456], [-0.095, 6.157, 15.474], [3.771, 2.232, 17.912], [1.851, 7.016, 15.895], [7.932, 9.879, 16.488], [1.493, 9.156, 14.251], [6.631, 8.241, 16.254], [8.862, 5.003, 14.95], [5.352, 8.548, 13.987], [5.28, 2.87, 13.155]]}, "run_times": ["melt and quench of 2 cells with the learned potential PET-MAD, 64 runs (167 atoms): 2,457 to 5,868 s each on 4 vCPUs (AMD EPYC, Intel Xeon).", "r²SCAN relaxation, 128 runs (167 atoms): 83 to 925 s each on 16 vCPUs (AMD EPYC, Intel Xeon).", "HSE06 single point, 4 runs (167 atoms): 431 to 597 s each on 16 vCPUs (AMD EPYC)."]}